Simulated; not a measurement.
{"series": "Ions by the loss of H from GeHₙEt, in the gas", "what_changes": "the number of H ligands, n", "about": "These values are gathered from the members' own records, and the series may have further members that aren't given here. A pair of members is compared in the methods that have both. The methods disagree on it if two put it in opposite orders, each by more than any stated margin, and it's otherwise too close to tell if one is within that margin. Signs are counted likewise. A percentage is null where the mean size is within the margin. Agreement between methods doesn't show that they're right.", "quantities": [{"quantity": "the threshold at 0 K of dissociative attachment, with the electron on what is lost, in eV", "methods_and_checks": ["A threshold is the least energy that an electron has to bring for the parts at rest, with no barrier or resonance calculated, and a negative one means that the step gives out energy. Single points in PySCF, in a triple-zeta basis with diffuse functions (quadruple zeta for CCSD(T)), on ωB97X-D3(BJ) structures, with a shared spin–orbit shift and, unless the value is vertical, zero-point energy. A member may never have been made. Each ion has the lowest form that any start reached. Other isomers weren't searched for, and may lie lower. Thresholds of attachment aren't checked against measurements."], "members": [{"member": "e⁻ + GeHEt → GeEt + H⁻", "ωB97M-V": 2.14, "PBE0-D3(BJ)": 2.21, "r²SCAN-D4": 2.16, "B2GP-PLYP-D3(BJ)": 2.32, "CCSD(T)": 2.21}, {"member": "e⁻ + GeH2Et → GeHEt + H⁻", "ωB97M-V": 1.55, "PBE0-D3(BJ)": 1.81, "r²SCAN-D4": 1.85, "B2GP-PLYP-D3(BJ)": 1.84, "CCSD(T)": 1.67}, {"member": "e⁻ + GeH3Et → GeH2Et + H⁻", "ωB97M-V": 2.8, "PBE0-D3(BJ)": 2.87, "r²SCAN-D4": 2.79, "B2GP-PLYP-D3(BJ)": 3.02, "CCSD(T)": 2.9}], "agreement": {"margin": 0.05, "all methods": {"on_each_member's_sign": {"agree": 3, "disagree": 0}, "on_each_pair's_order": {"agree": 3, "disagree": 0}}, "PBE0-D3(BJ) against ωB97M-V": {"on_each_member's_sign": {"agree": 3, "disagree": 0}, "on_each_pair's_order": {"agree": 3, "disagree": 0}, "mean_difference": 0.133, "mean_absolute_difference_as_percent_of_the_mean_size": 6.2, "mean_absolute_difference_in_changes_between_members_as_percent_of_their_mean_size": 15.2}, "r²SCAN-D4 against ωB97M-V": {"on_each_member's_sign": {"agree": 3, "disagree": 0}, "on_each_pair's_order": {"agree": 3, "disagree": 0}, "mean_difference": 0.103, "mean_absolute_difference_as_percent_of_the_mean_size": 5.1, "mean_absolute_difference_in_changes_between_members_as_percent_of_their_mean_size": 24.8}, "B2GP-PLYP-D3(BJ) against ωB97M-V": {"on_each_member's_sign": {"agree": 3, "disagree": 0}, "on_each_pair's_order": {"agree": 3, "disagree": 0}, "mean_difference": 0.23, "mean_absolute_difference_as_percent_of_the_mean_size": 10.6, "mean_absolute_difference_in_changes_between_members_as_percent_of_their_mean_size": 8.8}, "CCSD(T) against ωB97M-V": {"on_each_member's_sign": {"agree": 3, "disagree": 0}, "on_each_pair's_order": {"agree": 3, "disagree": 0}, "mean_difference": 0.0967, "mean_absolute_difference_as_percent_of_the_mean_size": 4.5, "mean_absolute_difference_in_changes_between_members_as_percent_of_their_mean_size": 4.0}}}, {"quantity": "the threshold at 0 K of dissociative ionisation, in eV", "methods_and_checks": ["A threshold is the least energy that an electron has to bring for the parts at rest, with no barrier or resonance calculated, and a negative one means that the step gives out energy. Single points in PySCF, in a triple-zeta basis with diffuse functions (quadruple zeta for CCSD(T)), on ωB97X-D3(BJ) structures, with a shared spin–orbit shift and, unless the value is vertical, zero-point energy. A member may never have been made. Each ion has the lowest form that any start reached. Other isomers weren't searched for, and may lie lower. The check that follows covers only the members that are marked as within it. On 16 measured thresholds of dissociative ionisation (of halomethanes, three hydrides and three carbonyls), ωB97M-V is off by a mean of 0.25 eV (2.1%), which passes the limit of 3% that was set beforehand, as do its trends."], "members": [{"member": "e⁻ + GeHEt → GeEt⁺ + H + 2 e⁻", "ωB97M-V": 9.64, "PBE0-D3(BJ)": 9.62, "r²SCAN-D4": 9.73, "B2GP-PLYP-D3(BJ)": 9.65, "CCSD(T)": 9.8}, {"member": "e⁻ + GeH2Et → GeHEt⁺ + H + 2 e⁻", "ωB97M-V": 10.47, "PBE0-D3(BJ)": 10.45, "r²SCAN-D4": 10.57, "B2GP-PLYP-D3(BJ)": 10.46, "CCSD(T)": 10.66}, {"member": "e⁻ + GeH3Et → GeH2Et⁺ + H + 2 e⁻", "ωB97M-V": 10.69, "PBE0-D3(BJ)": 10.64, "r²SCAN-D4": 10.78, "B2GP-PLYP-D3(BJ)": 10.65, "CCSD(T)": 10.83}], "agreement": {"margin": 0.05, "all methods": {"on_each_member's_sign": {"agree": 3, "disagree": 0}, "on_each_pair's_order": {"agree": 3, "disagree": 0}}, "PBE0-D3(BJ) against ωB97M-V": {"on_each_member's_sign": {"agree": 3, "disagree": 0}, "on_each_pair's_order": {"agree": 3, "disagree": 0}, "mean_difference": -0.03, "mean_absolute_difference_as_percent_of_the_mean_size": 0.3, "mean_absolute_difference_in_changes_between_members_as_percent_of_their_mean_size": 2.9}, "r²SCAN-D4 against ωB97M-V": {"on_each_member's_sign": {"agree": 3, "disagree": 0}, "on_each_pair's_order": {"agree": 3, "disagree": 0}, "mean_difference": 0.0933, "mean_absolute_difference_as_percent_of_the_mean_size": 0.9, "mean_absolute_difference_in_changes_between_members_as_percent_of_their_mean_size": 1.0}, "B2GP-PLYP-D3(BJ) against ωB97M-V": {"on_each_member's_sign": {"agree": 3, "disagree": 0}, "on_each_pair's_order": {"agree": 3, "disagree": 0}, "mean_difference": -0.0133, "mean_absolute_difference_as_percent_of_the_mean_size": 0.2, "mean_absolute_difference_in_changes_between_members_as_percent_of_their_mean_size": 4.8}, "CCSD(T) against ωB97M-V": {"on_each_member's_sign": {"agree": 3, "disagree": 0}, "on_each_pair's_order": {"agree": 3, "disagree": 0}, "mean_difference": 0.163, "mean_absolute_difference_as_percent_of_the_mean_size": 1.6, "mean_absolute_difference_in_changes_between_members_as_percent_of_their_mean_size": 4.8}}}, {"quantity": "the threshold at 0 K of dissociative attachment, with the electron on what remains, in eV", "methods_and_checks": ["A threshold is the least energy that an electron has to bring for the parts at rest, with no barrier or resonance calculated, and a negative one means that the step gives out energy. Single points in PySCF, in a triple-zeta basis with diffuse functions (quadruple zeta for CCSD(T)), on ωB97X-D3(BJ) structures, with a shared spin–orbit shift and, unless the value is vertical, zero-point energy. A member may never have been made. Each ion has the lowest form that any start reached. Other isomers weren't searched for, and may lie lower. Thresholds of attachment aren't checked against measurements."], "members": [{"member": "e⁻ + GeHEt → GeEt⁻ + H", "ωB97M-V": 2.14, "PBE0-D3(BJ)": 1.89, "r²SCAN-D4": 1.81, "B2GP-PLYP-D3(BJ)": 2.03, "CCSD(T)": 2.04}, {"member": "e⁻ + GeH2Et → GeHEt⁻ + H", "ωB97M-V": 1.56, "PBE0-D3(BJ)": 1.51, "r²SCAN-D4": 1.52, "B2GP-PLYP-D3(BJ)": 1.56, "CCSD(T)": 1.56}, {"member": "e⁻ + GeH3Et → GeH2Et⁻ + H", "ωB97M-V": 2.09, "PBE0-D3(BJ)": 2.07, "r²SCAN-D4": 2.07, "B2GP-PLYP-D3(BJ)": 2.15, "CCSD(T)": 2.14}], "agreement": {"margin": 0.05, "all methods": {"on_each_member's_sign": {"agree": 3, "disagree": 0}, "on_each_pair's_order": {"agree": 2, "disagree": 0, "too_close_to_tell": 1}}, "PBE0-D3(BJ) against ωB97M-V": {"on_each_member's_sign": {"agree": 3, "disagree": 0}, "on_each_pair's_order": {"agree": 2, "disagree": 0, "too_close_to_tell": 1}, "mean_difference": -0.107, "mean_absolute_difference_as_percent_of_the_mean_size": 5.5, "mean_absolute_difference_in_changes_between_members_as_percent_of_their_mean_size": 39.7}, "r²SCAN-D4 against ωB97M-V": {"on_each_member's_sign": {"agree": 3, "disagree": 0}, "on_each_pair's_order": {"agree": 2, "disagree": 0, "too_close_to_tell": 1}, "mean_difference": -0.13, "mean_absolute_difference_as_percent_of_the_mean_size": 6.7, "mean_absolute_difference_in_changes_between_members_as_percent_of_their_mean_size": 53.4}, "B2GP-PLYP-D3(BJ) against ωB97M-V": {"on_each_member's_sign": {"agree": 3, "disagree": 0}, "on_each_pair's_order": {"agree": 2, "disagree": 0, "too_close_to_tell": 1}, "mean_difference": -0.0167, "mean_absolute_difference_as_percent_of_the_mean_size": 2.9, "mean_absolute_difference_in_changes_between_members_as_percent_of_their_mean_size": 29.3}, "CCSD(T) against ωB97M-V": {"on_each_member's_sign": {"agree": 3, "disagree": 0}, "on_each_pair's_order": {"agree": 2, "disagree": 0, "too_close_to_tell": 1}, "mean_difference": -0.0167, "mean_absolute_difference_as_percent_of_the_mean_size": 2.6, "mean_absolute_difference_in_changes_between_members_as_percent_of_their_mean_size": 25.9}}}]}